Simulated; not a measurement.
{"material": "amorphous Zn₀.₆Si₀.₄O₁.₄ on GaN", "family": "amorphous insulators on GaN and silicon carbide", "design": {"channel": "GaN", "host": "Zn", "guest": "Si", "share": 0.4, "nitrogen": 0}, "what": "one cell of amorphous Zn₀.₆Si₀.₄O₁.₄", "formula": "Zn32O74Si21", "method": "Quenched from the melt with the learned potential PET-MAD, which also gave the vibrations, and relaxed with its cell in r²SCAN (our DFT code). The gap with vibrations is from one snapshot, so its difference from the gap at rest is noisy. A gap is at Γ. It passes over one filled level for every 20 anions, and up to as many empty ones that are spread over fewer than ten atoms. The optical permittivity is from r²SCAN in VASP.", "check_against_measurements": {"summary": "Barriers for holes were compared with 18 photoemission values from three groups, mostly of simple oxides on GaN. A change of insulator within one group's values was 0.63 eV off, against 1.03 eV for predicting no change, but among the metal oxides alone it was hardly better than predicting no change. Barriers for electrons failed the same check (1.6 eV off, no better than no change), and oxynitrides, the interface's own dipole and the other properties are unchecked.", "properties": {"barrier for holes": {"bar": "missed, with an error in a change of 0.63 eV, where 0.5 was allowed and predicting no change gives 1.03", "least_change_taken_as_resolved": "0.65 eV"}}, "failed": {"barrier for electrons": "an error in a change of 1.63 eV, against a bar of 0.50 and 1.60 for predicting no change"}}, "known_limit": "Against 12 measured cases on GaN and SiC, ten of this method's conduction edges were within about 0.8 eV, as often high as low. MgO's was about 3 eV too low, and that of an oxide of Al and Ti 1.5 eV too high. So a change in the barrier for electrons between insulators was no better than predicting none.", "caveats": ["By our own rule, a cell is partly crystallised if its cations' strongest Bragg peak is over half a perfect crystal's. Glassy ones have 0.15 to 0.4 of it, and some lie between.", "The hybrid's gaps of these glasses can miss those of real films by about 2 eV either way. Silica's is 9.9 eV against a measured 8.9 (Afanas'ev and Stesmans, 2000), and MgO's barriers on GaN are 2.3 eV for holes and 0.1 for electrons, against a measured 1.2 and 2.8 (Supardan and colleagues, 2019)."], "quench_ps": 14.7, "partly_crystallised": false, "density_g_cm3": 3.692, "optical_permittivity_zz": 2.761, "gap_ev": {"r2scan": 3.106, "hse06": 4.364, "dielectric_dependent_pbe0": 6.261, "dielectric_dependent_pbe0_with_vibrations": 6.084}, "cations": {"Si": {"anions_around": 4.0, "median_bond_angstrom": 1.628}, "Zn": {"anions_around": 3.906, "median_bond_angstrom": 1.976}}, "largest_force_left_ev_angstrom": 0.057, "structure_from_learned_potential": {"lattice_angstrom": [[12.054, 0.0, 0.0], [0.0, 12.054, 0.0], [0.0, 0.0, 12.054]], "sites_fractional": [["O", 0.3707, 0.7233, 0.0817], ["Zn", 0.2567, 0.5493, 0.8729], ["O", 0.2071, 0.5881, 0.0138], ["Zn", 0.8121, 0.9938, 0.4897], ["O", 0.8862, 0.0486, 0.9843], ["O", 0.0334, 0.701, 0.8845], ["O", 0.3227, 0.0416, 0.6778], ["O", 0.3764, 0.9926, 0.4631], ["Si", 0.608, 0.7174, 0.5369], ["Si", 0.5715, 0.9409, 0.8838], ["O", 0.1052, 0.7775, 0.7049], ["O", 0.4423, 0.1165, 0.12], ["O", 0.7852, 0.5625, 0.289], ["O", 0.5751, 0.497, 0.2751], ["Zn", 0.2124, 0.1562, 0.632], ["O", 0.1167, 0.8328, 0.4383], ["Zn", 0.7171, 0.3131, 0.1278], ["O", 0.9027, 0.8445, 0.0505], ["Si", 0.3055, 0.9631, 0.5727], ["Zn", 0.7327, 0.7475, 0.7639], ["Si", 0.6673, 0.5439, 0.3576], ["Zn", 0.6911, 0.1255, 0.2752], ["Zn", 0.3181, 0.4121, 0.2773], ["Zn", 0.9358, 0.3357, 0.2771], ["Si", 0.4694, 0.2393, 0.1684], ["Si", 0.0731, 0.9566, 0.4704], ["O", 0.5981, 0.8569, 0.7787], ["Si", 0.9737, 0.3584, 0.5466], ["Zn", 0.7731, 0.1509, 0.668], ["Si", 0.4603, 0.3979, 0.954], ["O", 0.0538, 0.0272, 0.3577], ["O", 0.2897, 0.2325, 0.5048], ["O", 0.4975, 0.6811, 0.6045], ["O", 0.9284, 0.3145, 0.43], ["Si", 0.0159, 0.2172, 0.7481], ["O", 0.7454, 0.6816, 0.9074], ["O", 0.7223, 0.7847, 0.1728], ["O", 0.5372, 0.3397, 0.8607], ["O", 0.3471, 0.5383, 0.1832], ["Si", 0.3843, 0.8306, 0.9996], ["Zn", 0.5041, 0.5346, 0.1468], ["O", 0.8794, 0.4136, 0.6228], ["O", 0.1753, 0.679, 0.2033], ["O", 0.9673, 0.3179, 0.8254], ["Zn", 0.387, 0.7496, 0.7193], ["Zn", 0.5167, 0.9404, 0.3999], ["Zn", 0.9179, 0.9857, 0.2706], ["Zn", 0.0654, 0.7477, 0.3151], ["O", 0.5995, 0.8516, 0.5094], ["Zn", 0.7546, 0.517, 0.6062], ["O", 0.7078, 0.2552, 0.7593], ["O", 0.956, 0.4577, 0.1809], ["O", 0.5196, 0.8605, 0.9875], ["O", 0.4897, 0.9324, 0.2345], ["O", 0.8904, 0.8123, 0.7569], ["O", 0.7141, 0.6807, 0.6155], ["O", 0.7678, 0.9946, 0.6394], ["O", 0.5957, 0.243, 0.2066], ["Zn", 0.9952, 0.467, 0.7539], ["Zn", 0.6161, 0.9434, 0.6442], ["O", 0.7541, 0.4686, 0.091], ["Zn", 0.0859, 0.5447, 0.2152], ["Si", 0.9787, 0.9581, 0.0207], ["Zn", 0.246, 0.3225, 0.8037], ["O", 0.7109, 0.036, 0.1313], ["O", 0.3115, 0.8334, 0.6042], ["O", 0.6249, 0.6577, 0.4168], ["O", 0.0273, 0.2548, 0.616], ["Si", 0.8523, 0.7787, 0.1618], ["O", 0.0218, 0.0031, 0.1421], ["O", 0.7489, 0.2099, 0.0014], ["O", 0.9292, 0.8165, 0.2643], ["O", 0.1591, 0.4569, 0.7639], ["O", 0.0308, 0.5999, 0.3691], ["O", 0.3223, 0.8108, 0.8813], ["Zn", 0.2415, 0.5185, 0.6409], ["O", 0.689, 0.9958, 0.9228], ["O", 0.7978, 0.2645, 0.2611], ["O", 0.3675, 0.4375, 0.5697], ["Zn", 0.9174, 0.9595, 0.7062], ["Si", 0.756, 0.0744, 0.0108], ["O", 0.9464, 0.6068, 0.7052], ["O", 0.6142, 0.455, 0.6862], ["Si", 0.392, 0.0033, 0.1711], ["O", 0.8871, 0.6497, 0.1201], ["O", 0.7132, 0.1995, 0.5161], ["O", 0.5586, 0.1028, 0.3943], ["O", 0.5227, 0.5151, 0.9901], ["Zn", 0.3551, 0.1407, 0.3848], ["Si", 0.8399, 0.5319, 0.1715], ["Si", 0.1239, 0.5281, 0.4333], ["O", 0.0725, 0.936, 0.9329], ["Zn", 0.4747, 0.5304, 0.6574], ["O", 0.3819, 0.269, 0.2696], ["Si", 0.9927, 0.7205, 0.7548], ["Si", 0.2731, 0.6343, 0.1185], ["Si", 0.5821, 0.1652, 0.5127], ["O", 0.3686, 0.2641, 0.7034], ["O", 0.3463, 0.5976, 0.7471], ["O", 0.1463, 0.1943, 0.7762], ["Zn", 0.8229, 0.2898, 0.8851], ["Si", 0.3828, 0.3049, 0.5741], ["O", 0.1756, 0.0085, 0.5433], ["O", 0.3356, 0.4054, 0.9087], ["Zn", 0.6839, 0.5483, 0.9581], ["O", 0.7395, 0.4316, 0.8636], ["O", 0.4542, 0.3304, 0.0712], ["O", 0.2065, 0.6044, 0.5078], ["Zn", 0.6232, 0.8995, 0.1483], ["O", 0.7857, 0.0153, 0.3434], ["Si", 0.6467, 0.371, 0.7863], ["Zn", 0.1488, 0.0194, 0.2275], ["O", 0.9631, 0.9582, 0.5449], ["O", 0.7026, 0.4588, 0.4565], ["Zn", 0.1767, 0.7503, 0.5649], ["Zn", 0.8916, 0.7059, 0.9495], ["O", 0.0772, 0.4424, 0.5265], ["O", 0.1765, 0.4541, 0.3306], ["Zn", 0.4453, 0.1239, 0.7426], ["Zn", 0.7598, 0.3156, 0.4162], ["Zn", 0.1583, 0.8194, 0.8707], ["O", 0.3325, 0.933, 0.0727], ["O", 0.4835, 0.034, 0.8603], ["O", 0.5535, 0.0891, 0.6198], ["O", 0.9276, 0.1163, 0.7479], ["O", 0.5034, 0.2749, 0.5211], ["O", 0.2953, 0.0425, 0.2575]]}, "structure_after_r2scan": {"lattice_angstrom": [[11.872, 0.062, 0.123], [0.062, 12.074, -0.007], [0.123, -0.007, 12.132]], "sites_fractional": [["O", 0.3714, 0.7279, 0.0822], ["Zn", 0.2499, 0.5488, 0.8758], ["O", 0.2075, 0.5917, 0.018], ["Zn", 0.8069, 0.9896, 0.4884], ["O", 0.8898, 0.0477, 0.9837], ["O", 0.034, 0.6977, 0.8817], ["O", 0.3209, 0.0437, 0.6762], ["O", 0.3751, 0.9907, 0.4622], ["Si", 0.6086, 0.7177, 0.5365], ["Si", 0.5728, 0.9431, 0.8828], ["O", 0.108, 0.7766, 0.7043], ["O", 0.4443, 0.1182, 0.1191], ["O", 0.7831, 0.5609, 0.2866], ["O", 0.571, 0.4938, 0.2791], ["Zn", 0.2103, 0.1592, 0.629], ["O", 0.1222, 0.8344, 0.4359], ["Zn", 0.7224, 0.3121, 0.1288], ["O", 0.9028, 0.8438, 0.0525], ["Si", 0.3043, 0.964, 0.5733], ["Zn", 0.7327, 0.7453, 0.7619], ["Si", 0.6653, 0.5407, 0.3584], ["Zn", 0.6913, 0.1243, 0.2725], ["Zn", 0.3241, 0.4164, 0.2794], ["Zn", 0.9415, 0.3354, 0.2784], ["Si", 0.4704, 0.2402, 0.1683], ["Si", 0.0728, 0.9566, 0.4693], ["O", 0.598, 0.8575, 0.779], ["Si", 0.9764, 0.356, 0.546], ["Zn", 0.771, 0.1494, 0.6658], ["Si", 0.4573, 0.3995, 0.9559], ["O", 0.0514, 0.0271, 0.3581], ["O", 0.2931, 0.2351, 0.5056], ["O", 0.4973, 0.6835, 0.6075], ["O", 0.9337, 0.3116, 0.43], ["Si", 0.0149, 0.2155, 0.7475], ["O", 0.7433, 0.6816, 0.9063], ["O", 0.7195, 0.7812, 0.173], ["O", 0.5348, 0.342, 0.8606], ["O", 0.3494, 0.5416, 0.1835], ["Si", 0.3845, 0.8343, 0.0005], ["Zn", 0.5092, 0.5298, 0.1472], ["O", 0.8789, 0.4118, 0.6218], ["O", 0.1754, 0.6821, 0.2067], ["O", 0.9636, 0.317, 0.8226], ["Zn", 0.3861, 0.7519, 0.7235], ["Zn", 0.5183, 0.9399, 0.3982], ["Zn", 0.9153, 0.9826, 0.2715], ["Zn", 0.0641, 0.7476, 0.3191], ["O", 0.6009, 0.8514, 0.5078], ["Zn", 0.7546, 0.5171, 0.6021], ["O", 0.7058, 0.2558, 0.756], ["O", 0.9598, 0.4575, 0.1826], ["O", 0.5217, 0.8645, 0.9877], ["O", 0.4898, 0.9343, 0.2341], ["O", 0.8902, 0.8121, 0.7585], ["O", 0.7164, 0.6809, 0.6127], ["O", 0.7642, 0.9936, 0.6389], ["O", 0.5982, 0.2429, 0.206], ["Zn", 0.9903, 0.4656, 0.752], ["Zn", 0.6107, 0.9419, 0.6435], ["O", 0.7566, 0.4673, 0.0896], ["Zn", 0.0876, 0.5468, 0.2181], ["Si", 0.9812, 0.9559, 0.0229], ["Zn", 0.2443, 0.3228, 0.8056], ["O", 0.7114, 0.0337, 0.1292], ["O", 0.3128, 0.8354, 0.6068], ["O", 0.6229, 0.6547, 0.4184], ["O", 0.0307, 0.253, 0.6157], ["Si", 0.852, 0.7762, 0.1627], ["O", 0.0215, 0.0009, 0.1435], ["O", 0.7475, 0.2085, 0.001], ["O", 0.927, 0.8135, 0.265], ["O", 0.1562, 0.4573, 0.7668], ["O", 0.0283, 0.6003, 0.3741], ["O", 0.3259, 0.8134, 0.8824], ["Zn", 0.2382, 0.5211, 0.6436], ["O", 0.6915, 0.9967, 0.9206], ["O", 0.8035, 0.2626, 0.2602], ["O", 0.3675, 0.4401, 0.5715], ["Zn", 0.9141, 0.9578, 0.7031], ["Si", 0.757, 0.0734, 0.0094], ["O", 0.9468, 0.6072, 0.7031], ["O", 0.614, 0.4581, 0.6866], ["Si", 0.3924, 0.0063, 0.1717], ["O", 0.8886, 0.6481, 0.1186], ["O", 0.7161, 0.1935, 0.5119], ["O", 0.5522, 0.1059, 0.394], ["O", 0.5204, 0.5162, 0.9904], ["Zn", 0.3614, 0.1416, 0.3858], ["Si", 0.8416, 0.5305, 0.17], ["Si", 0.1243, 0.5289, 0.4352], ["O", 0.0783, 0.9317, 0.9365], ["Zn", 0.4722, 0.5328, 0.6591], ["O", 0.3819, 0.2704, 0.27], ["Si", 0.9938, 0.7192, 0.7537], ["Si", 0.2749, 0.6377, 0.1203], ["Si", 0.582, 0.1648, 0.5114], ["O", 0.3691, 0.2667, 0.7035], ["O", 0.3415, 0.6002, 0.7496], ["O", 0.1463, 0.1937, 0.7768], ["Zn", 0.8187, 0.2864, 0.883], ["Si", 0.3844, 0.3079, 0.5751], ["O", 0.1721, 0.0095, 0.5445], ["O", 0.3302, 0.4043, 0.9141], ["Zn", 0.6844, 0.5474, 0.9564], ["O", 0.7392, 0.4307, 0.8611], ["O", 0.4561, 0.3324, 0.0727], ["O", 0.207, 0.6047, 0.5084], ["Zn", 0.6227, 0.898, 0.143], ["O", 0.7788, 0.0112, 0.3434], ["Si", 0.6452, 0.3727, 0.7844], ["Zn", 0.1482, 0.0212, 0.2276], ["O", 0.959, 0.9523, 0.5421], ["O", 0.7037, 0.4559, 0.4551], ["Zn", 0.1804, 0.7519, 0.5621], ["Zn", 0.89, 0.7077, 0.9496], ["O", 0.08, 0.4408, 0.5274], ["O", 0.1783, 0.4562, 0.3315], ["Zn", 0.4425, 0.1252, 0.7427], ["Zn", 0.7624, 0.312, 0.4151], ["Zn", 0.16, 0.8155, 0.8678], ["O", 0.332, 0.9373, 0.0741], ["O", 0.4838, 0.0369, 0.8593], ["O", 0.5508, 0.0888, 0.6172], ["O", 0.9267, 0.1145, 0.7451], ["O", 0.5086, 0.2787, 0.5234], ["O", 0.295, 0.0472, 0.2595]]}, "run_times": ["r²SCAN and HSE06 on the channel's crystal in our DFT code (4 atoms): 11 s on 16 vCPUs (Intel Xeon).", "melt, quench and vibrations of the glass with PET-MAD, 6 runs (127 atoms): 2,845 to 3,026 s each on 4 vCPUs (AMD EPYC).", "r²SCAN relaxation of the glass in our DFT code, 6 runs (127 atoms): 466 to 552 s each on 16 vCPUs (AMD EPYC, Intel Xeon).", "levels of the glass in our DFT code, once with HSE06 and twice with dielectric-dependent PBE0, 6 runs (127 atoms): 373 to 699 s each on 16 vCPUs (AMD EPYC).", "melt and quench of the insulator on the channel with PET-MAD, 10 runs (309 atoms): 1,038 to 3,419 s each on 16 vCPUs (AMD EPYC, Intel Xeon).", "r²SCAN relaxation of the stack in our DFT code, 10 runs (399 atoms): 291 to 876 s each on 16 vCPUs (AMD EPYC, Intel Xeon)."]}